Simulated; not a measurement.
{"formula": "C18H18ClNO", "space_group": "P-1", "property": "effective masses", "method": {"name": "r²SCAN+rVV10 without spin–orbit coupling or phonons, as the bare bands' conductivity masses, averaged over each edge's carriers at 300 K", "program": "The DFT code and BoltzTraP2 26.3.1"}, "notes": ["A carrier's mass is the harmonic mean over directions.", "The distance to the next band is the least at one k-point, among the states within 0.1 eV of the edge.", "A density-of-states mass gives the effective density of states at 300 K, and can lie under the conductivity mass where a band isn't parabolic.", "Values are capped at 50 mₑ. A heavier mass is only rough, and the interpolation's noise can make it far too light.", "Coordinates of k are in the reciprocal axes of the conventional cell.", "The remaining notes are on the crystal's structure and ground state.", "In a crystal of molecules, the gap in r²SCAN+rVV10 was typically 35 to 45% narrower than by G₀W₀ in our tests."], "values": {"electron_mass_mₑ": 5.3, "electron_masses_by_direction_mₑ": {"at 11° from b": 2.8, "at 5° from a": 6.0, "at 5° from the normal to the ab plane": 24}, "electron_density_of_states_mass_mₑ": 4.2, "effective_density_of_conduction_states_at_300_K_per_cm3": 2.2e+20, "conduction_bottom_at": "Γ", "distance_to_the_next_conduction_band_eV": 0.08, "hole_mass_mₑ": 44, "hole_masses_by_direction_mₑ": {"at 10° from a": 23, "at 15° from c": "over 50", "at 5° from the normal to the ac plane": "over 50"}, "hole_density_of_states_mass_mₑ": 11, "effective_density_of_valence_states_at_300_K_per_cm3": 8.6e+20, "valence_top_at": "zone-boundary point k = (0, 0, 0.5)", "distance_to_the_next_valence_band_eV": 0.06}, "structure": {"cell": {"a": 5.7, "b": 10.126, "c": 13.181, "alpha": 77.56, "beta": 86.25, "gamma": 77.4}, "sites": [["C", "2i", 0.0112, 0.2219, 0.4021], ["C", "2i", 0.0311, 0.8647, 0.6715], ["C", "2i", 0.069, 0.0832, 0.1515], ["C", "2i", 0.1246, 0.143, 0.2305], ["C", "2i", 0.1822, 0.1657, 0.4784], ["C", "2i", 0.204, 0.0893, 0.0596], ["C", "2i", 0.2377, 0.5538, 0.7858], ["C", "2i", 0.2367, 0.2373, 0.5527], ["C", "2i", 0.2952, 0.5775, 0.6799], ["C", "2i", 0.2992, 0.5513, 0.2826], ["C", "2i", 0.3198, 0.2077, 0.2159], ["C", "2i", 0.3539, 0.1831, 0.7405], ["C", "2i", 0.3597, 0.5719, 0.1773], ["C", "2i", 0.3963, 0.1559, 0.045], ["C", "2i", 0.4105, 0.4792, 0.8577], ["C", "2i", 0.4292, 0.1622, 0.631], ["C", "2i", 0.4542, 0.2143, 0.1236], ["C", "2i", 0.4733, 0.4764, 0.3538], ["H", "2i", -0.001, 0.9723, 0.6287], ["H", "2i", 0.0841, 0.9662, 0.8385], ["H", "2i", 0.0565, 0.5912, 0.8123], ["H", "2i", 0.0822, 0.5995, 0.5496], ["H", "2i", 0.1196, 0.5923, 0.3094], ["H", "2i", 0.1587, 0.0431, -0.0014], ["H", "2i", 0.2202, 0.8371, 0.6935], ["H", "2i", 0.1857, 0.1492, 0.7643], ["H", "2i", 0.2759, 0.0597, 0.4819], ["H", "2i", 0.3236, 0.2919, 0.7441], ["H", "2i", 0.3647, 0.2557, 0.2761], ["H", "2i", 0.3648, 0.4596, 0.9398], ["H", "2i", 0.408, 0.7968, 0.3935], ["H", "2i", 0.3963, 0.7337, 0.8873], ["H", "2i", 0.4266, 0.4578, 0.4359], ["H", "2i", 0.4743, 0.0522, 0.629], ["H", "2i", 0.4994, 0.1628, 0.9727], ["H", "2i", 0.4917, 0.1242, 0.796], ["O", "2i", 0.1321, 0.3588, 0.5559], ["N", "2i", 0.1198, 0.6492, 0.6051], ["Cl", "2i", 0.1436, 0.6657, 0.0872]], "relaxed_in": "r²SCAN+rVV10", "starting_structure": "a measured one from the Crystallography Open Database"}, "ground_state": {"method": "r²SCAN+rVV10", "program": "dft", "energy_above_hull_meV_per_atom": 192, "magnetic_order": "none"}, "notes_on_the_results": {"notes": ["Holes, whose edge lies at the zone-boundary point k = (0, 0, 0.5): 22.9 mₑ at 10° from a, 51 at 15° from c and 180 at 5° from the normal to the ac plane, with a harmonic mean of 43.5. Their density-of-states mass, with all bands and valleys, is 10.6 mₑ. At the edge's own wavevector, the next band lies 0.12 eV lower. Among the states within 0.1 eV of the edge, that vertical distance falls to about 0.06 eV."], "on_the_method": {"known_error": "We have no test on crystals of molecules or on bands as narrow as its electrons' and holes', whose masses depend strongly on the functional, and whose real carriers often hop as small polarons."}}, "run_times": {"this_property": ["r²SCAN+rVV10 single point with band energies, 5 runs (78 atoms, 16 k-points): from 16 s (bands at 73 k-points) to 2.1 min (bands at 320 k-points) on 16 vCPUs, summing to 4.0 min.", "BoltzTraP2, band interpolation and Boltzmann transport (78 atoms, 6 bands, 334 irreducible k-points): 4 s on 4 vCPUs (Intel Xeon).", "Together these used 65 vCPU-minutes."]}}